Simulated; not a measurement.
{"formula": "PtAu2Zn", "space_group": "P4/mmm", "property": "plasma frequency and Fermi velocity", "method": {"name": "r²SCAN", "program": "The DFT code and BoltzTraP2 26.3.1", "known_error": "In our tests on 28 metals, its plasma frequencies missed the measured ones by 13% in the median and were mostly too high, most of all in the magnets Fe and FeSn, at 1.7 and 2.6 times the measured."}, "notes": ["BoltzTraP2 interpolated the bands from 720 irreducible k-points. The sums over the Fermi surface are at 300 K, without spin–orbit coupling. The plasma frequency is Drude's, unscreened. All electrons are taken to have one mean free path λ, which isn't calculated. Correlations that make electrons heavier are left out."], "values": {"plasma_frequency_eV": 5.07, "rms_fermi_velocity_1e5_m_per_s": 9.65, "resistivity_times_mean_free_path_1e-16_ohm_m2": 19.3, "lowest_plasma_frequency_eV": 3.73, "highest_plasma_frequency_eV": 5.62, "resistivity_times_mean_free_path_along_best_axis_1e-16_ohm_m2": 15.8, "resistivity_times_mean_free_path_along_worst_axis_1e-16_ohm_m2": 35.2}, "structure": {"cell": {"a": 3.96, "c": 4.053}, "sites": [["Pt", "1a", 0, 0, 0], ["Au", "2e", 0, 0.5, 0.5], ["Zn", "1c", 0.5, 0.5, 0]], "relaxed_in": "r²SCAN", "starting_structure": "a calculated one from the Alexandria database"}, "ground_state": {"method": "r²SCAN", "program": "dft", "energy_above_hull_meV_per_atom": 60, "magnetic_order": "none"}, "notes_on_the_results": {"notes": ["The plasma frequency is 5.62 eV in the ab plane and 3.73 along c, with a root mean square of 5.07. On their own k-mesh, these sums have 0.17 states per eV and atom at the Fermi level.", "The resistivity times λ is 15.8 × 10⁻¹⁶ Ω m² in the ab plane and 35.2 along c, with a harmonic mean of 19.3."]}, "run_times": {"this_property": ["r²SCAN single point with band energies, 5 runs (4 atoms, 686 k-points): from 9 s (bands at 120 k-points) to 18 s (bands at 320 k-points) on 4 vCPUs (AMD EPYC), summing to 64 s.", "BoltzTraP2, band interpolation and Boltzmann transport, 3 runs (4 atoms, 5 bands): from 12 s (120 irreducible k-points) to 15 s (292 irreducible k-points) on 4 vCPUs (AMD EPYC), summing to 41 s.", "Together these used 7.0 vCPU-minutes."]}}